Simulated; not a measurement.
{"formula": "TaZn2Ga", "space_group": "P4/mmm", "property": "relaxed structure and formation energy", "method": {"name": "r²SCAN", "program": "dft", "known_error": "On alloys and other crystals with few anions or none in our tests, it missed measured formation enthalpies by 0.05 eV per atom and volumes by 1.5% on average. Its competing phases and elements may have used one too. Put on one zero, their energies agreed within 0.13 meV per atom in nine of ten, but about one magnetic run in fifty ended in another state."}, "notes": ["A learned potential took the relaxation's first steps, and DFT finished it. No distortion of lower symmetry was looked for, except any that an order of spins or orbitals brings, so the crystal may be unstable against one.", "The values with spin–orbit coupling rest on a further run, with no atom moved. All the others leave it out.", "The hull is built from a list of measured and predicted phases of these elements, in the same method. Most of those were relaxed by a learned potential and then loosely by DFT, which in a few left the potential's cell as it was.", "In our tests the cohesive energies of 22 transition metals missed by 0.4 eV per atom on average, and a compound carries its elements' errors in proportion.", "The states at the Fermi level are averaged over about 0.1 eV.", "The formation energy is relative to bcc Ta, hcp Zn and α-Ga.", "Our list of phases has no other structure of this formula, so none was compared."], "values": {"formation_energy_eV_per_atom": -0.189, "energy_above_hull_meV_per_atom": 0, "cohesive_energy_eV_per_atom": 3.62, "band_gap_eV": 0.0, "states_at_fermi_level_per_eV_per_atom": 0.18, "unenhanced_sommerfeld_coefficient_mJ_per_K2_per_mol_of_atoms": 0.43, "density_g_per_cm3": 10.67, "volume_Å3_per_atom": 14.84, "magnetic_order": "none", "formation_energy_with_spin_orbit_eV_per_atom": -0.185, "band_gap_with_spin_orbit_eV": 0.0, "states_at_fermi_level_with_spin_orbit_per_eV_per_atom": 0.19, "dimensions_of_bonding": 3, "is_polar": false, "nearest_neighbours_Å": {"Ta–Ga": 2.73, "Zn–Zn": 2.73}, "neighbours": {"Ta": "4 Ga at 2.73 Å and 8 Zn at 2.77 Å [cuboctahedron]", "Zn": "4 Zn at 2.73 Å, 4 Ta at 2.77 Å and 4 Ga at 2.77 Å [cuboctahedron]", "Ga": "4 Ta at 2.73 Å and 8 Zn at 2.77 Å [cuboctahedron]"}, "shortest_distances_of_other_pairs_Å": {"Ta–Ta": 3.87, "Ga–Ga": 3.87}, "lowest_mixture_of_other_formulas": [{"formula": "TaZnGa", "space_group": "P4_122", "share_of_atoms": 0.75, "formation_energy_eV_per_atom": -0.246, "structure_is_from": "our own calculations"}, {"formula": "Zn", "share_of_atoms": 0.25}], "energy_above_that_mixture_meV_per_atom": -4}, "structure": {"cell": {"a": 3.868, "c": 3.969}, "sites": [["Ta", "1a", 0, 0, 0], ["Zn", "2e", 0, 0.5, 0.5], ["Ga", "1c", 0.5, 0.5, 0]], "relaxed_in": "r²SCAN", "before_relaxation": {"source": "a calculated one from the Open Quantum Materials Database", "space_group": "P4/mmm", "cell": {"a": 3.895, "c": 4.014}, "sites": [["Ta", "1a", 0, 0, 0], ["Zn", "2e", 0, 0.5, 0.5], ["Ga", "1c", 0.5, 0.5, 0]]}}, "notes_on_the_results": {"notes": ["The relaxed crystal is itself among the listed phases, one from OQMD.", "No lower state came from starting with parallel spins."]}, "run_times": {"relaxation_and_ground_state": ["The learned potential PET-MAD, first guess at the structure, which DFT may not use (4 atoms): 14 s on 4 vCPUs (AMD EPYC).", "r²SCAN single point, 4 runs (4 atoms): from 4 s (150 k-points, spin-polarised) to 7 s (588 k-points, spin-polarised, light settings) on 4 vCPUs (Intel Xeon 6975P-C), summing to 19 s.", "r²SCAN relaxation, 2 runs (4 atoms): 9 s (588 k-points, 4 steps) and 21 s (3,528 k-points, 5 steps) on 4 vCPUs (Intel Xeon 6975P-C).", "r²SCAN single point with band energies (4 atoms, 686 k-points, bands at 326 k-points): 15 s on 4 vCPUs (Intel Xeon Platinum 8259CL).", "r²SCAN single point with density of states (4 atoms, 2,662 k-points): 17 s on 4 vCPUs (Intel Xeon Platinum 8488C).", "r²SCAN+SOC single point with density of states (4 atoms, 2,662 k-points): 34 s on 4 vCPUs (Intel Xeon 6975P-C).", "Together these used 8.6 vCPU-minutes."]}}